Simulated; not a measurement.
{"formula": "Y3Mg3Au2Zn", "space_group": "P-62m", "property": "Mössbauer parameters", "of": {"nucleus": "197Au"}, "method": {"name": "r²SCAN", "program": "dft", "known_error": "Those of linear gold(I) were 11 to 38% too small, and those of square-planar gold(III) up to 1.9 mm/s off, most of all where the measured one is near zero."}, "notes": ["Spin–orbit coupling is left out, which can move the gradients at and beside Au. In our tests it moved some heavy elements' by next to nothing, and Bi's in Bi₂Se₃ by over half.", "The line was fitted to shifts from −1.47 to +2.45 mm/s, so one outside that range may be further off."], "structure": {"cell": {"a": 7.623, "c": 4.042}, "sites": [["Y", "3f", 0.4139, 0, 0], ["Mg", "3g", 0.7554, 0, 0.5], ["Au", "2d", "1/3", "2/3", 0.5], ["Zn", "1a", 0, 0, 0]], "relaxed_in": "r²SCAN", "starting_structure": "a calculated one from the Open Quantum Materials Database"}, "values": {"sites": {"Au": {"isomer_shift_mm_per_s": null, "quadrupole_splitting_mm_per_s": 1.95, "Vzz_1e21_V_per_m2": 18.4, "asymmetry": 0, "Vzz_axis": "along c"}}}, "ground_state": {"method": "r²SCAN", "program": "dft", "energy_above_hull_meV_per_atom": 0, "magnetic_order": "none"}, "notes_on_the_results": {"notes": ["The parameters are for atoms at rest. Velocities are for the γ ray of 77.3 keV. The splitting has the sign of eQVzz, for the ground level's tabulated quadrupole moment Q of +547 mb (Stone, IAEA, INDC(NDS)-0833, 2021).", "At Au the isomer shift comes out as +6.43 mm/s.", "By Löwdin's projections in the DFT code, Au's d orbitals hold 9.62 electrons, and dxy + dx²−y² − (dxz + dyz)/2 − dz² is +0.02, with z along the axis of Vzz. These counts move charge from anions to cations, so they compare only between sites with like neighbours, and to about 0.03 electron. A positive imbalance makes Vzz more positive, but uneven p orbitals, which aren't counted, often outweigh it.", "The isomer shift is against a source in Pt, from the density at the nucleus by a straight line that is fitted to the measured shifts of 12 sites. It misses those by nearly a fifth of their range, so the shift isn't given as a value."]}, "run_times": {"this_property": ["r²SCAN single point with electric field gradients (9 atoms, 2,420 k-points): 1.8 min on 4 vCPUs (Intel Xeon).", "r²SCAN single point with electric field gradients on a coarser k-mesh as a check (9 atoms, 1,296 k-points): 48 s on 4 vCPUs (Intel Xeon).", "r²SCAN single point (9 atoms, 588 k-points): 32 s on 4 vCPUs (AMD EPYC).", "Together these used 13 vCPU-minutes."]}}